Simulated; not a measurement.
{"formula": "Ca2GaRuO6", "space_group": "P2_1/c", "property": "electric field gradients and quadrupole couplings", "method": {"name": "r²SCAN", "program": "dft", "known_error": "In our tests on 74 crystals, none a known magnet or with a U, 83 quadrupole couplings lay typically 10% from the measured ones, but small ones can be far off, and in four salts with nearly degenerate d orbitals Fe's Mössbauer splittings were mostly 1.6 to 3 times too large."}, "notes": ["The gradients are for atoms at rest. Vzz is the tensor's principal value of largest size. A coupling is the size of eQVzz/h, for the isotope's tabulated quadrupole moment Q (Stone, IAEA, INDC(NDS)-0833, 2021). A site's number counts its element's sites in the structure's order.", "The gradients are those of the magnetic state, whose order, uneven filling of the orbitals or slight distortion can give a site a gradient or an asymmetry that the structure's symmetry forbids. Where it makes a site's atoms differ, the largest is given. An NQR line leaves out the hyperfine field of that order, which would split it.", "The remaining notes are on the crystal's structure and ground state.", "r²SCAN can choose the wrong magnetic order, or give one to a crystal that really has none."], "caution": "The crystal's structure or ground state is in some doubt; see the notes after the results.", "values": {"sites": {"Ca": {"Vzz_1e21_V_per_m2": -2.19, "asymmetry": 0.32, "isotope": "43Ca", "quadrupole_coupling_size_MHz": 2.16, "highest_NQR_line_MHz": 0.458}, "Ga": {"Vzz_1e21_V_per_m2": -0.9, "asymmetry": 0.22, "Vzz_axis": "at 16° to its shortest bond (to O)", "isotope": "69Ga", "quadrupole_coupling_size_MHz": 3.7, "highest_NQR_line_MHz": 1.87}, "Ru": {"Vzz_1e21_V_per_m2": -0.83, "asymmetry": 0.15, "isotope": "101Ru", "quadrupole_coupling_size_MHz": 9.24, "highest_NQR_line_MHz": 2.76}, "O1": {"Vzz_1e21_V_per_m2": 8.98, "asymmetry": 0.08, "isotope": "17O", "quadrupole_coupling_size_MHz": 5.56, "highest_NQR_line_MHz": 1.66}, "O2": {"Vzz_1e21_V_per_m2": 8.84, "asymmetry": 0.06, "isotope": "17O", "quadrupole_coupling_size_MHz": 5.47, "highest_NQR_line_MHz": 1.64}, "O3": {"Vzz_1e21_V_per_m2": 8.82, "asymmetry": 0.08, "isotope": "17O", "quadrupole_coupling_size_MHz": 5.46, "highest_NQR_line_MHz": 1.64}}}, "structure": {"cell": {"a": 5.35, "b": 5.465, "c": 9.299, "beta": 125.12}, "sites": [["Ca", "4e", 0.2605, 0.0502, 0.7491], ["Ga", "2a", 0, 0, 0], ["Ru", "2d", 0.5, 0, 0.5], ["O", "4e", 0.1662, 0.0219, 0.2511], ["O", "4e", 0.2498, 0.7047, 0.0436], ["O", "4e", 0.3425, 0.2083, 0.0447]], "relaxed_in": "r²SCAN", "starting_structure": "a calculated one from the Alexandria database"}, "ground_state": {"method": "r²SCAN", "program": "dft", "energy_above_hull_meV_per_atom": 0, "magnetic_order": "antiferromagnetic"}, "notes_on_the_results": {"notes": ["By Löwdin's projections, Ga's p orbital along the axis of Vzz holds 0.46 electrons, and the two across it 0.45 each on average. These counts move charge from anions to cations, so they compare only between sites with like neighbours, and to about 0.03 electron. In our tests an imbalance of under 0.2 electron followed the gradient poorly.", "The remaining notes are on the crystal's structure and ground state.", "Without a U, the gap in r²SCAN of a compound with moments on an open d shell can be several times too narrow.", "The ground state leaves out spin–orbit coupling, which is strong on Ru, and can change or remove the moments, and with them the order and any gap."]}, "run_times": {"this_property": ["r²SCAN single point with electric field gradients (40 atoms, 96 k-points, spin-polarised): 48 s on 16 vCPUs (AMD EPYC).", "r²SCAN single point (40 atoms, 96 k-points, spin-polarised): 76 s on 16 vCPUs (AMD EPYC).", "Together these used 33 vCPU-minutes."]}}